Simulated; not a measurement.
{"formula": "Mn3OF8", "space_group": "Cc", "property": "refractive index and optical absorption", "method": {"name": "r²SCAN+U by independent particles, moved to HSE06's gap, without excitons, local fields, phonons or spin–orbit coupling", "program": "dft", "known_error": "We have no test on magnets, and in our tests on 54 other crystals with direct gaps over 1.2 eV, it missed the refractive index measured below the gap by 3% on average."}, "notes": ["The onsets share the error of HSE06's gap. In our tests on 44 magnetic insulators of 3d metals, HSE06 missed the measured gap, mostly an edge of absorption, by 0.7 eV on average, and was usually too wide.", "Coordinates of k are in the reciprocal axes of the conventional cell.", "The remaining notes are on the crystal's structure and ground state.", "In our tests on five chlorides and bromides, the gap in r²SCAN with a U was up to 1.5 eV too narrow. We have tested no fluoride, whose gap may be several eV too narrow.", "r²SCAN+U can choose the wrong magnetic order, or give one to a crystal that really has none."], "caution": "Some of these results are doubtful; see the notes after them.", "structure": {"cell": {"a": 8.558, "b": 4.969, "c": 13.345, "beta": 91.76}, "sites": [["Mn", "4a", 0, 0.0183, 0], ["Mn", "4a", 0.1625, 0.4559, 0.1554], ["Mn", "4a", 0.3282, 0.0352, 0.827], ["O", "4a", 0.1532, 0.1726, 0.0783], ["F", "4a", 0.0075, 0.3492, 0.2366], ["F", "4a", 0.0251, 0.3459, 0.5813], ["F", "4a", 0.1537, 0.0985, 0.4113], ["F", "4a", 0.1885, 0.2239, 0.7453], ["F", "4a", 0.3087, 0.2863, 0.2416], ["F", "4a", 0.329, 0.3908, 0.5849], ["F", "4a", 0.3515, 0.3452, 0.9121], ["F", "4a", 0.4646, 0.1476, 0.4077]], "relaxed_in": "r²SCAN+U (U = 1.7 eV on Mn)", "starting_structure": "a calculated one from the Materials Project"}, "values": {"refractive_index_at_long_wavelengths": 1.92, "electronic_permittivity": 3.7, "refractive_index_at_589_nm": 2.11, "refractive_index_at_589_nm_by_polarisation": {"at 27° from a": 2.04, "along b": 2.1, "at 29° from c": 2.19}, "birefringence_at_long_wavelengths": 0.138, "birefringence_at_589_nm": 0.159, "abbe_number": null, "onset_of_direct_absorption_at_1_per_μm_eV": 2.54, "onset_above_band_gap_eV": 0.1, "onset_of_direct_absorption_at_10_per_μm_eV": 2.67, "direct_absorption_at_589_nm_per_μm": 0, "efficiency_of_an_ideal_solar_cell_0.5_μm_thick_by_direct_absorption_percent": 11.1}, "ground_state": {"method": "r²SCAN+U", "program": "dft", "energy_above_hull_meV_per_atom": 53, "magnetic_order": "ferromagnetic"}, "notes_on_the_results": {"notes": ["Every transition is moved up by 1.46 eV, which makes the least direct gap 2.54 eV, as in HSE06. The band gap in HSE06 is 2.44 eV, and without phonons nothing is absorbed between the two.", "The transition across r²SCAN+U's least direct gap, at the zone-boundary point k = (0.5, 0.5, 0), is weak: its Kane energy 2|p|²/m is 0.08 eV, as a mean over polarisations. No transition at that point up to 3.0 eV higher has a mean Kane energy of 1 eV.", "The polarisations' onsets lie close together: their spread, from where one reaches 1 per μm to where all do, is 0.04 eV.", "Up to 10 eV, the mean ε₂, smoothed by 0.1 eV, has 5 peaks, of which the lowest in energy and the most prominent are 3.1 at 3.3 eV, 3.2 at 5.6 eV, 2.1 at 6.2 eV and 2.8 at 7.2 eV.", "The mean index rises by 0.4661 from 656 to 486 nm, for an Abbe number of 2.4, which doesn't count, since the crystal absorbs at or near those wavelengths.", "Sunlight (AM1.5G) offers 7.0 mA/cm² above the band gap of 2.44 eV, of which a film 500 nm thick on a mirror, with no reflection at its front, absorbs 5.7 by direct transitions. With only the radiative loss of a perfect absorber with that gap, a film's efficiency would be 11.1%. That is as uncertain as the absorption near the edge.", "The shift exceeds the gap that it corrects, so the strength of the absorption near the edge is uncertain. Where that absorption is strong, the index is uncertain too, even at long wavelengths. In a magnet one shift for all transitions is crude, and those within an ion's own shell, which colour many such crystals, are missing."]}, "run_times": {"this_property": ["HSE06 single point with band energies (24 atoms, 30 k-points, bands at 7 k-points, spin-polarised): 1.7 min on 16 vCPUs (AMD EPYC).", "r²SCAN+U single point with independent-particle optics (24 atoms, 144 k-points, 213 bands, k·p interpolation between the k-points, spin-polarised): 1.9 min on 16 vCPUs (AMD EPYC).", "r²SCAN+U single point with independent-particle optics (24 atoms, 144 k-points, 1 k-point for the optics, 60 empty bands, spin-polarised): 92 s on 16 vCPUs (AMD EPYC).", "Together these used 82 vCPU-minutes."]}}